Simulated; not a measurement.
{"formula": "Ca2SiO4", "space_group": "Pnma", "property": "thermal expansion", "method": {"name": "the quasi-harmonic approximation to first order (Grüneisen's relation), by finite displacements in r²SCAN", "program": "The DFT code for the forces and stresses, with our own scripts for the phonons and their sums", "known_error": "In our test of r²SCAN on 31 insulators without moments, mostly simple and all bonded in three dimensions, the mean coefficient near 300 K was typically 9% from the measured one, and nine in ten were within 20%, while the seven whose axes were compared, all uniaxial, were typically 1 × 10⁻⁶/K off along an axis and 4 at worst, which a crystal that expands more may exceed."}, "notes": ["The phonons are frozen waves at 4 special wavevectors, in supercells of up to 56 atoms, with the crystal pulled and pushed by up to 0.8%.", "The modes and the stiffness are kept as at 0 K, so above 300 K a real crystal's coefficient usually rises further than these do.", "The full quasi-harmonic approximation, which lets the crystal soften as it swells and here, as a simplification, takes each frequency as a straight line in the strain, tends to overshoot in insulators.", "The listed modes are at the volume of 0 K, and their Grüneisen parameters are for pressure from all sides. A single mode's is less sure than a group's, above all at a low frequency.", "Left out are defects, melting and other changes of phase, and any anharmonicity beyond the modes' shift with strain.", "A mean coefficient is over the directions, and at one temperature unless a range is named. The bulk moduli are Reuss's bound. Those at 0 and 300 K are the static lattice's at those temperatures' volumes, so they have only the softening that comes from swelling. The modes are grouped by frequency, and their Grüneisen parameters are weighted by heat capacity. Those, the thermal pressures and any compliances are at the volume of 0 K with zero-point motion, and the mean coefficient is the thermal pressure over three times the modulus there.", "Wavevectors q are in the reciprocal axes of the conventional cell.", "The remaining notes are on the crystal's structure and ground state.", "The gap in r²SCAN is typically 20 to 30% too narrow, by our tests."], "values": {"mean_linear_expansion_at_300_K_1e-6_per_K": 8.0, "expansion_by_axis_at_300_K_1e-6_per_K": {"a": 7.0, "b": 10.9, "c": 6.1}, "thermal_pressure_by_axis_at_300_K_MPa_per_K": {"a": 2.0, "b": 2.6, "c": 2.4}, "compliances_at_0_K_per_TPa": {"S11": 11.0, "S22": 8.67, "S33": 6.93, "S12": -3.47, "S13": -2.54, "S23": -1.96}, "mean_linear_expansion_by_temperature_1e-6_per_K": {"100 K": 2.8, "200 K": 6.4, "300 K": 8.0, "400 K": 8.8, "500 K": 9.3, "700 K": 9.7, "1000 K": 10.0, "1300 K": 10.1}, "mean_linear_expansion_from_300_to_1000_K_1e-6_per_K": 9.4, "fully_quasi_harmonic_expansion_at_300_K_1e-6_per_K": 8.3, "mean_gruneisen_parameter_at_300_K": 1.05, "mean_frequency_by_third_of_the_modes_cm-1": {"lowest": 177, "middle": 335, "highest": 725}, "gruneisen_parameter_by_third_of_the_modes": {"lowest": 0.9, "middle": 1.5, "highest": 0.5}, "part_of_mean_expansion_by_third_of_the_modes_1e-6_per_K": {"lowest": 3.1, "middle": 4.2, "highest": 0.7}, "thermal_pressure_at_300_K_MPa_per_K": 2.3, "zero_point_swelling_percent_of_volume": 0.79, "volume_at_300_K_Å3_per_atom": 13.87, "density_at_300_K_g_per_cm3": 2.95, "static_bulk_modulus_GPa": 97, "bulk_modulus_at_0_K_GPa": 94, "bulk_modulus_at_300_K_GPa": 93, "heat_capacity_at_constant_pressure_at_300_K_J_per_K_mol_atoms": 18.1, "specific_heat_at_300_K_J_per_g_K": 0.736, "calculated_wavevectors": [{"at": "q = (1/2, 0, 0)", "percent_of_zone": 25.0, "modes_as_cm-1_and_gruneisen_parameter": [[57, 0.5], [57, 0.5], [66, 1.3], [66, 1.3], [94, 1.4], [94, 1.4], [120, -1.0], [120, -1.0], [163, 0.9], [163, 0.9], [171, 0.49], [171, 0.49], [182, 1.12], [182, 1.12], [185, 1.39], [185, 1.39], [204, 1.46], [204, 1.46], [213, 1.88], [213, 1.88], [225, 0.96], [225, 0.96], [242, 1.97], [242, 1.97], [248, 1.16], [248, 1.16], [251, 1.74], [251, 1.74], [263, 1.91], [263, 1.91], [267, 1.39], [267, 1.39], [277, 1.34], [277, 1.34], [291, 2.14], [291, 2.14], [300, 1.75], [300, 1.75], [302, 1.7], [302, 1.7], [305, 1.82], [305, 1.82], [318, 1.69], [318, 1.69], [348, 1.18], [348, 1.18], [385, 1.23], [385, 1.23], [392, 0.67], [392, 0.67], [403, 1.15], [403, 1.15], [412, 0.78], [412, 0.78], [438, 1.15], [438, 1.15], [483, 0.3], [483, 0.3], [510, 0.39], [510, 0.39], [541, 0.47], [541, 0.47], [546, 0.58], [546, 0.58], [549, 0.42], [549, 0.42], [566, 0.61], [566, 0.61], [810, 0.54], [810, 0.54], [815, 0.56], [815, 0.56], [839, 0.53], [839, 0.53], [852, 0.52], [852, 0.52], [877, 0.48], [877, 0.48], [911, 0.55], [911, 0.55], [923, 0.62], [923, 0.62], [935, 0.59], [935, 0.59]]}, {"at": "q = (1/2, 1/2, 0)", "percent_of_zone": 25.0, "modes_as_cm-1_and_gruneisen_parameter": [[96, 0.0], [96, 0.0], [96, 0.0], [96, 0.0], [125, 1.0], [125, 1.0], [125, 1.0], [125, 1.0], [160, 0.5], [160, 0.5], [160, 0.5], [160, 0.5], [193, 1.64], [193, 1.64], [193, 1.64], [193, 1.64], [204, 1.81], [204, 1.81], [204, 1.81], [204, 1.81], [227, 1.31], [227, 1.31], [227, 1.31], [227, 1.31], [248, 1.65], [248, 1.65], [248, 1.65], [248, 1.65], [268, 1.59], [268, 1.59], [268, 1.59], [268, 1.59], [278, 1.51], [278, 1.51], [278, 1.51], [278, 1.51], [296, 1.81], [296, 1.81], [296, 1.81], [296, 1.81], [313, 1.76], [313, 1.76], [313, 1.76], [313, 1.76], [358, 1.08], [358, 1.08], [358, 1.08], [358, 1.08], [401, 0.85], [401, 0.85], [401, 0.85], [401, 0.85], [425, 1.03], [425, 1.03], [425, 1.03], [425, 1.03], [504, 0.36], [504, 0.36], [504, 0.36], [504, 0.36], [542, 0.5], [542, 0.5], [542, 0.5], [542, 0.5], [557, 0.57], [557, 0.57], [557, 0.57], [557, 0.57], [813, 0.55], [813, 0.55], [813, 0.55], [813, 0.55], [834, 0.54], [834, 0.54], [834, 0.54], [834, 0.54], [911, 0.52], [911, 0.52], [911, 0.52], [911, 0.52], [925, 0.6], [925, 0.6], [925, 0.6], [925, 0.6]]}, {"at": "q = (1/2, 0, 1/2)", "percent_of_zone": 25.0, "modes_as_cm-1_and_gruneisen_parameter": [[94, -1.9], [94, -1.9], [94, -2.5], [94, -2.5], [118, -1.1], [118, -1.1], [145, 1.0], [145, 1.0], [148, 0.7], [148, 0.7], [148, 1.1], [148, 1.1], [150, 1.1], [150, 1.1], [205, 0.51], [205, 0.51], [212, 1.7], [212, 1.7], [212, 2.06], [212, 2.06], [219, 1.92], [219, 1.92], [226, 1.91], [226, 1.91], [227, 1.62], [227, 1.62], [253, 1.91], [253, 1.91], [260, 1.21], [260, 1.21], [269, 1.49], [269, 1.49], [275, 2.25], [275, 2.25], [278, 1.64], [278, 1.64], [289, 2.28], [289, 2.28], [290, 1.43], [290, 1.43], [291, 1.83], [291, 1.83], [317, 1.76], [317, 1.76], [320, 1.85], [320, 1.85], [369, 1.35], [369, 1.35], [400, 0.88], [400, 0.88], [427, 1.24], [427, 1.24], [448, 0.51], [448, 0.51], [456, 0.91], [456, 0.91], [495, 0.4], [495, 0.4], [495, 0.33], [495, 0.33], [515, 0.3], [515, 0.3], [525, 0.31], [525, 0.31], [557, 0.71], [557, 0.71], [568, 0.69], [568, 0.69], [814, 0.54], [814, 0.54], [815, 0.56], [815, 0.56], [846, 0.51], [846, 0.51], [854, 0.54], [854, 0.54], [861, 0.51], [861, 0.51], [865, 0.5], [865, 0.5], [944, 0.59], [944, 0.59], [991, 0.57], [991, 0.57]]}, {"at": "q = (1/2, 1/2, 1/2)", "percent_of_zone": 25.0, "modes_as_cm-1_and_gruneisen_parameter": [[105, -1.6], [105, -1.6], [105, -1.6], [105, -1.6], [148, 0.8], [148, 0.8], [148, 0.8], [148, 0.8], [161, 0.8], [161, 0.8], [161, 0.8], [161, 0.8], [186, 1.78], [186, 1.78], [186, 1.78], [186, 1.78], [209, 1.35], [209, 1.35], [209, 1.35], [209, 1.35], [219, 1.35], [219, 1.35], [219, 1.35], [219, 1.35], [241, 1.67], [241, 1.67], [241, 1.67], [241, 1.67], [249, 1.85], [249, 1.85], [249, 1.85], [249, 1.85], [276, 1.88], [276, 1.88], [276, 1.88], [276, 1.88], [289, 1.86], [289, 1.86], [289, 1.86], [289, 1.86], [311, 1.82], [311, 1.82], [311, 1.82], [311, 1.82], [336, 1.47], [336, 1.47], [336, 1.47], [336, 1.47], [428, 0.92], [428, 0.92], [428, 0.92], [428, 0.92], [445, 0.88], [445, 0.88], [445, 0.88], [445, 0.88], [495, 0.38], [495, 0.38], [495, 0.38], [495, 0.38], [516, 0.3], [516, 0.3], [516, 0.3], [516, 0.3], [559, 0.65], [559, 0.65], [559, 0.65], [559, 0.65], [815, 0.55], [815, 0.55], [815, 0.55], [815, 0.55], [843, 0.53], [843, 0.53], [843, 0.53], [843, 0.53], [879, 0.51], [879, 0.51], [879, 0.51], [879, 0.51], [962, 0.58], [962, 0.58], [962, 0.58], [962, 0.58]]}]}, "measured": ["The measured heat capacity is 18.13 J/(K·mol of atoms), at 298 K (assessed by Robie and Hemingway, U.S. Geological Survey Bulletin 2131, 1995).", "Measured on Ca2SiO4 (P21/c): bulk modulus 103 GPa (powder).", "Measured: density 2.97 g/cm³ (γ (olivine structure), 293 K).", "Measured: density 2.97 g/cm³ (γ, 298 K).", "Measured: heat capacity 30.27 cal/(mol K) (γ, 298 K).", "Measured on Ca2SiO4 (β, P21/c): linear thermal expansion coefficient 14.4 10⁻⁶/K (298 to 1273 K).", "Measured on Ca2SiO4 (β, P21/c): linear thermal expansion coefficient 14.36 10⁻⁶/K (298 to 1273 K).", "Measured on Ca2SiO4 (P21/c): linear thermal expansion coefficient 14.1 10⁻⁶/K (295 to 923 K, high-temperature powder X-ray diffraction at ambient pressure).", "Measured on Ca2SiO4 (β, P21/c): linear thermal expansion coefficient 14.4 10⁻⁶/K (mean over a temperature range).", "Measured: volume 13.72 Å³/atom (diffraction)."], "structure": {"cell": {"a": 11.206, "b": 6.748, "c": 5.075}, "sites": [["Ca", "4a", 0, 0, 0], ["Ca", "4c", 0.2193, 0.25, 0.4903], ["Si", "4c", 0.4036, 0.25, 0.9272], ["O", "4c", 0.0391, 0.25, 0.7028], ["O", "4c", 0.4073, 0.25, 0.2475], ["O", "8d", 0.1623, 0.5555, 0.297]], "relaxed_in": "r²SCAN", "starting_structure": "a measured one from the Crystallography Open Database"}, "ground_state": {"method": "r²SCAN", "program": "dft", "energy_above_hull_meV_per_atom": 0, "magnetic_order": "none"}, "notes_on_the_results": {"notes": ["As a check, a set that samples the zone more coarsely (one special wavevector, in a supercell of 56 atoms) gives a mean coefficient of 8.4 × 10⁻⁶/K and a mean Grüneisen parameter of 1.10, both at 300 K. Along an axis the two sets' coefficients differ by up to 1.3 × 10⁻⁶/K. Both sets were chosen by the learned potentials PET-OMAD and PET-MAD, which give 8.1 and 8.3 × 10⁻⁶/K for the mean coefficient at 300 K, on structures that the potentials relaxed and DFT didn't.", "In the coarser set of wavevectors, the Grüneisen parameters of the groups of modes differ by up to 0.19, and their mean frequencies by up to 1%.", "Modes with a negative Grüneisen parameter cancel 7% of what the rest adds to the mean coefficient. In the coarser set that share is 0%.", "In DFT the crystal has no imaginary mode at the wavevectors that were calculated for these numbers, near the volume that zero-point motion gives it. It is stable throughout the zone in the learned potentials PET-OMAD, PET-MAD and PET-OMat, on structures that the potentials relaxed and DFT didn't.", "A separate calculation of its harmonic spectrum, by frozen waves, found no imaginary mode at its own wavevectors."]}, "run_times": {"this_property": ["The learned potential PET-OMAD, relaxation, and quasi-harmonic phonons in supercells (28-atom unit cell): 12 min on 4 vCPUs (AMD EPYC).", "The learned potential PET-MAD, relaxation, and quasi-harmonic phonons in supercells (28-atom unit cell): 14 min on 4 vCPUs (AMD EPYC).", "The learned potential PET-OMat, relaxation, and quasi-harmonic phonons in supercells (28-atom unit cell): 12 min on 4 vCPUs (AMD EPYC).", "r²SCAN single point, 104 runs: from 14 s (28 atoms, 60 k-points) to 4.4 min (56 atoms, 18 k-points) on 4 vCPUs, summing to 3.4 h.", "r²SCAN single point, 228 runs (56 atoms): from 16 s (16 k-points) to 31 s (18 k-points) on 16 vCPUs (AMD EPYC), summing to 83 min.", "Together these used 39 vCPU-hours."]}}